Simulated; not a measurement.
{"material": "amorphous Ti₀.₈Hf₀.₂O₂ on monolayer WSe₂", "family": "amorphous insulators on monolayer channels", "design": {"channel": "WSe2", "host": "Ti", "guest": "Hf", "share": 0.2, "nitrogen": 0}, "what": "one periodic stack of amorphous Ti₀.₈Hf₀.₂O₂ and monolayer WSe₂, with two interfaces", "formula": "Hf8Ti32W12H8O84Se24", "method": "A stack is periodic, with one perfect trigonal prismatic sheet of 12 formula units between the two faces of a film of the insulator. The film was melted and quenched alone by the learned potential PET-MAD, with every mass set to 25 u, and four hydrogens on each face, which extra anions balance (two H₂O in an oxide). Restraints kept it within 21 Å, the anions apart, and each hydrogen on an anion near its face. That potential, with D3's dispersion, laid the sheet on the film and set the stack's height. Then r²SCAN+rVV10 relaxed its atoms for up to about eight steps at Γ, and r²SCAN at one other k-point lined up the sheet and the film's middle by the potentials at their atoms. The insulator's edges are medians over 6 cells of the glass alone, which PET-MAD quenched and r²SCAN relaxed. They are from PBE0 with 1/ε∞ of exact exchange, in one snapshot of PET-MAD's zero-point and 300 K vibrations. The sheet is cut from the 2H crystal, as r²SCAN+rVV10 relaxes that. Its edges are the free sheet's in HSE06, each moved as spin–orbit coupling moves r²SCAN's. The code is our DFT code, but for the crystal, the spin–orbit shifts and the glass's ε∞, which are VASP's.", "check_against_measurements": {"summary": "This method failed its check, against 20 barriers for holes by photoemission on MoS₂ and WS₂ of one or more layers. A change of insulator was 1.31 eV off (root mean square), where 0.5 was allowed and predicting no change gives 1.28. The values were 1.0 eV off, and the worst, one each of TiO₂ and ZnO, 2.5 eV. Three changes of channel on silica were 0.95 eV off, against 0.57. Six conduction edges by internal photoemission were from 0.4 eV too low to 1.4 eV too high. These figures are from before hydrogen was tethered to the anions in the melt. The channel's gap, which the barrier for electrons subtracts, is unchecked, as are the density, the permittivity and the bonds.", "properties": {}}, "caveats": ["The barriers rest on the dipoles of the film's faces, which the potential and the assumed amount of hydrogen set, and the standard errors leave that out. The potential feels no long-range field, and nothing keeps a film unpolarised. So a stack's barriers are for the film's middle, between faces whose own can differ by 2 eV. An insulator that is grown on a sheet may meet it quite differently, and its screening of the sheet's gap isn't included.", "A stack has a gap if r²SCAN gives it over 0.3 eV at its one k-point. The others are averaged in, and the mean is unsound if they are the majority.", "By our own rule, a cell is partly crystallised if its cations' strongest Bragg peak is over half a perfect crystal's. Glassy ones have 0.15 to 0.4 of it, and some lie between.", "The hybrid's gaps of these glasses can miss those of real films by about 2 eV either way. Silica's is 9.9 eV against a measured 8.9 (Afanas'ev and Stesmans, 2000).", "The quick quench leaves defects in some films, such as molecules of water, or silicon with under four anions."], "this_stack": {"electron_barrier_ev": -0.148, "hole_barrier_ev": 3.191, "r2scan_gap_at_one_k_point_ev": 1.345}, "mean_of_all_stacks": {"electron_barrier_ev": -0.067, "hole_barrier_ev": 3.11, "percent_with_a_gap": 100.0}, "partly_crystallised": false, "strongest_bragg_peak_of_the_cations": 0.232, "closest_pair_across_without_hydrogen": {"atoms": "Se–Ti", "angstrom": 3.07}, "hydrogens_on_no_anion": 0, "oxygens_with_two_or_more_hydrogens": 0, "quench_ps": 14.4, "structure_from_learned_potential": {"lattice_angstrom": [[11.424, 0.0, 0.0], [-5.712, 9.894, 0.0], [0.0, 0.0, 25.555]], "sites_fractional": [["W", 0.1855, 0.667, 0.0605], ["Se", 0.8513, 0.3342, 0.9941], ["Se", 0.8512, 0.3352, 0.1244], ["W", 0.351, 0.0012, 0.0592], ["Se", 0.0213, 0.6685, 0.995], ["Se", 0.0172, 0.6681, 0.1244], ["W", 0.1843, 0.1681, 0.0584], ["Se", 0.8511, 0.8345, 0.9938], ["Se", 0.8508, 0.8336, 0.1241], ["W", 0.3512, 0.5005, 0.0595], ["Se", 0.0167, 0.1676, 0.9938], ["Se", 0.0184, 0.1676, 0.1242], ["W", 0.5185, 0.8342, 0.0602], ["Se", 0.1848, 0.5007, 0.995], ["Se", 0.1845, 0.4997, 0.1251], ["W", 0.518, 0.3345, 0.0585], ["Se", 0.1852, 0.0011, 0.9936], ["Se", 0.1829, 0.0014, 0.123], ["W", 0.6846, 0.6675, 0.0589], ["Se", 0.3514, 0.335, 0.9935], ["Se", 0.351, 0.3334, 0.1238], ["W", 0.8514, 0.0008, 0.0594], ["Se", 0.5176, 0.6681, 0.9943], ["Se", 0.5182, 0.6668, 0.1246], ["W", 0.6847, 0.1681, 0.0595], ["Se", 0.3519, 0.8333, 0.9958], ["Se", 0.3515, 0.8354, 0.125], ["W", 0.8513, 0.501, 0.059], ["Se", 0.5178, 0.1665, 0.9938], ["Se", 0.5173, 0.1684, 0.1239], ["W", 0.0175, 0.8346, 0.0588], ["Se", 0.6854, 0.5015, 0.9934], ["Se", 0.6844, 0.5009, 0.1238], ["W", 0.0177, 0.3342, 0.0595], ["Se", 0.6849, 0.001, 0.9952], ["Se", 0.6852, 0.0016, 0.1248], ["Hf", 0.4256, 0.8267, 0.3813], ["O", 0.5249, 0.0261, 0.3987], ["O", 0.7157, 0.8792, 0.7554], ["O", 0.4633, 0.6367, 0.6365], ["Hf", 0.7067, 0.5723, 0.7014], ["O", 0.4125, 0.4144, 0.8233], ["Ti", 0.4166, 0.9285, 0.8398], ["O", 0.3215, 0.1979, 0.5464], ["O", 0.6534, 0.0968, 0.4886], ["Ti", 0.1158, 0.6898, 0.8666], ["O", 0.5233, 0.7339, 0.4244], ["Ti", 0.4923, 0.4974, 0.6116], ["O", 0.9802, 0.6975, 0.6169], ["O", 0.7858, 0.5472, 0.3791], ["O", 0.5688, 0.9105, 0.6038], ["Ti", 0.1765, 0.2236, 0.5835], ["O", 0.9112, 0.8335, 0.805], ["O", 0.0137, 0.0566, 0.7116], ["O", 0.0176, 0.4803, 0.5836], ["O", 0.3881, 0.8475, 0.4723], ["Hf", 0.7112, 0.83, 0.3938], ["Ti", 0.7473, 0.0015, 0.6024], ["O", 0.5956, 0.0408, 0.7926], ["O", 0.6009, 0.1307, 0.6947], ["O", 0.3718, 0.1266, 0.6736], ["O", 0.5385, 0.4618, 0.5471], ["O", 0.3209, 0.4431, 0.4783], ["O", 0.3077, 0.391, 0.6001], ["O", 0.4997, 0.8384, 0.703], ["Ti", 0.7493, 0.426, 0.4419], ["Hf", 0.1281, 0.2825, 0.449], ["Ti", 0.192, 0.0929, 0.701], ["O", 0.0547, 0.4929, 0.7765], ["O", 0.4399, 0.0975, 0.8371], ["O", 0.781, 0.0529, 0.6792], ["O", 0.1085, 0.7337, 0.7989], ["O", 0.2734, 0.6494, 0.4084], ["O", 0.1035, 0.3786, 0.3872], ["O", 0.5485, 0.2496, 0.4751], ["O", 0.9332, 0.6114, 0.8826], ["O", 0.8083, 0.7687, 0.3417], ["O", 0.7994, 0.6558, 0.537], ["O", 0.8203, 0.5614, 0.7736], ["Ti", 0.848, 0.9317, 0.7], ["O", 0.5341, 0.303, 0.7561], ["Ti", 0.1973, 0.6502, 0.75], ["O", 0.6678, 0.356, 0.8551], ["O", 0.0817, 0.1816, 0.5214], ["Ti", 0.8697, 0.7582, 0.5944], ["O", 0.3247, 0.8468, 0.3239], ["Ti", 0.4188, 0.7587, 0.6328], ["O", 0.4407, 0.0423, 0.5409], ["O", 0.6952, 0.626, 0.6281], ["O", 0.8024, 0.9983, 0.5362], ["Hf", 0.2221, 0.9271, 0.2975], ["O", 0.9452, 0.5328, 0.4433], ["O", 0.1745, 0.0897, 0.6256], ["O", 0.5071, 0.4112, 0.6722], ["O", 0.1716, 0.568, 0.8746], ["Ti", 0.7349, 0.8046, 0.8258], ["Ti", 0.6588, 0.6366, 0.4992], ["O", 0.7418, 0.4191, 0.686], ["O", 0.2587, 0.9051, 0.6003], ["O", 0.9243, 0.2277, 0.459], ["O", 0.2899, 0.0117, 0.4544], ["O", 0.237, 0.0695, 0.3445], ["Ti", 0.009, 0.54, 0.512], ["Ti", 0.481, 0.7074, 0.7595], ["O", 0.6107, 0.494, 0.4514], ["Ti", 0.5989, 0.2234, 0.8058], ["O", 0.0661, 0.841, 0.3953], ["Ti", 0.3465, 0.0917, 0.5993], ["O", 0.8214, 0.8919, 0.6265], ["Ti", 0.9438, 0.317, 0.6196], ["O", 0.7757, 0.193, 0.5923], ["O", 0.971, 0.4186, 0.6782], ["O", 0.5361, 0.6785, 0.5236], ["O", 0.2629, 0.8482, 0.8837], ["O", 0.7849, 0.8089, 0.462], ["O", 0.8656, 0.7678, 0.7051], ["O", 0.5417, 0.7275, 0.8243], ["O", 0.5649, 0.8146, 0.3318], ["O", 0.1339, 0.5037, 0.4842], ["O", 0.7968, 0.4024, 0.5149], ["Hf", 0.6489, 0.2229, 0.5433], ["O", 0.3107, 0.5732, 0.7468], ["Ti", 0.6334, 0.0075, 0.7265], ["O", 0.2762, 0.2316, 0.4313], ["Ti", 0.9626, 0.704, 0.3534], ["Ti", 0.9333, 0.9866, 0.5009], ["Ti", 0.7654, 0.1509, 0.4304], ["O", 0.0341, 0.2322, 0.6193], ["O", 0.5601, 0.5862, 0.7433], ["O", 0.3004, 0.0077, 0.2305], ["Ti", 0.0006, 0.7881, 0.7589], ["O", 0.7463, 0.2952, 0.405], ["Ti", 0.2873, 0.8413, 0.5382], ["O", 0.3529, 0.7892, 0.7869], ["Ti", 0.8927, 0.4436, 0.7429], ["Hf", 0.4241, 0.3318, 0.4863], ["O", 0.1504, 0.9377, 0.7354], ["Ti", 0.4624, 0.0441, 0.4616], ["Ti", 0.0926, 0.5255, 0.4023], ["O", 0.0295, 0.0572, 0.4344], ["O", 0.3298, 0.7147, 0.5612], ["O", 0.6974, 0.6371, 0.8576], ["O", 0.7714, 0.0181, 0.3919], ["Ti", 0.5625, 0.2603, 0.6782], ["O", 0.7703, 0.9303, 0.8738], ["Ti", 0.1752, 0.0339, 0.4108], ["O", 0.0285, 0.79, 0.2907], ["O", 0.5466, 0.2399, 0.6048], ["O", 0.0259, 0.6464, 0.7122], ["O", 0.9812, 0.9049, 0.5467], ["Hf", 0.3691, 0.6427, 0.4841], ["O", 0.531, 0.9243, 0.8904], ["O", 0.237, 0.6828, 0.6672], ["O", 0.7791, 0.2941, 0.7747], ["Ti", 0.0588, 0.6084, 0.6458], ["O", 0.268, 0.2556, 0.7347], ["O", 0.0413, 0.5971, 0.3498], ["O", 0.1119, 0.7207, 0.519], ["Ti", 0.4288, 0.3903, 0.7553], ["Ti", 0.7768, 0.5402, 0.8462], ["H", 0.8323, 0.8086, 0.3074], ["H", 0.5884, 0.8677, 0.3004], ["H", 0.7064, 0.5517, 0.3702], ["H", 0.3798, 0.0687, 0.2114], ["H", 0.4753, 0.4974, 0.8412], ["H", 0.6932, 0.9447, 0.8805], ["H", 0.4919, 0.8357, 0.906], ["H", 0.1319, 0.4883, 0.8528]]}, "structure_after_r2scan": {"lattice_angstrom": [[11.424, 0.0, 0.0], [-5.712, 9.894, 0.0], [0.0, 0.0, 25.555]], "sites_fractional": [["W", 0.2349, 0.6893, 0.0574], ["Se", 0.9015, 0.3574, 0.9904], ["Se", 0.9022, 0.3591, 0.1214], ["W", 0.4013, 0.0256, 0.0565], ["Se", 0.0713, 0.6915, 0.9912], ["Se", 0.0674, 0.6916, 0.1213], ["W", 0.235, 0.1918, 0.0553], ["Se", 0.9015, 0.8581, 0.99], ["Se", 0.9024, 0.8578, 0.1211], ["W", 0.4026, 0.5247, 0.0565], ["Se", 0.0678, 0.1915, 0.9902], ["Se", 0.0689, 0.1912, 0.1212], ["W", 0.5698, 0.8581, 0.0575], ["Se", 0.2363, 0.5243, 0.9914], ["Se", 0.235, 0.5228, 0.1222], ["W", 0.5681, 0.3576, 0.0559], ["Se", 0.236, 0.0255, 0.9899], ["Se", 0.2331, 0.0254, 0.1204], ["W", 0.7354, 0.6915, 0.0558], ["Se", 0.4025, 0.3591, 0.9903], ["Se", 0.4015, 0.3569, 0.1213], ["W", 0.9022, 0.0246, 0.056], ["Se", 0.5684, 0.6924, 0.9909], ["Se", 0.5697, 0.6906, 0.1221], ["W", 0.7351, 0.1918, 0.0565], ["Se", 0.4014, 0.8566, 0.9939], ["Se", 0.4014, 0.8583, 0.1224], ["W", 0.9015, 0.5244, 0.0555], ["Se", 0.5682, 0.1905, 0.9906], ["Se", 0.5681, 0.1918, 0.1218], ["W", 0.0687, 0.8587, 0.0553], ["Se", 0.7339, 0.5241, 0.9904], ["Se", 0.7354, 0.5246, 0.1209], ["W", 0.0683, 0.3578, 0.0561], ["Se", 0.7349, 0.025, 0.9917], ["Se", 0.737, 0.026, 0.1221], ["Hf", 0.407, 0.8174, 0.3844], ["O", 0.516, 0.0175, 0.4008], ["O", 0.7071, 0.8784, 0.7551], ["O", 0.4489, 0.6307, 0.6382], ["Hf", 0.6948, 0.5683, 0.7024], ["O", 0.4039, 0.4113, 0.8226], ["Ti", 0.4078, 0.9262, 0.8386], ["O", 0.3077, 0.1896, 0.5467], ["O", 0.638, 0.0872, 0.4904], ["Ti", 0.1038, 0.6912, 0.8721], ["O", 0.5076, 0.7257, 0.4285], ["Ti", 0.4807, 0.4933, 0.6118], ["O", 0.9678, 0.6916, 0.6179], ["O", 0.7698, 0.5341, 0.3794], ["O", 0.5553, 0.9046, 0.6038], ["Ti", 0.1634, 0.2158, 0.5845], ["O", 0.8955, 0.8245, 0.8049], ["O", 0.0038, 0.0515, 0.7117], ["O", 0.0039, 0.4739, 0.5854], ["O", 0.371, 0.841, 0.4733], ["Hf", 0.6917, 0.8171, 0.3951], ["Ti", 0.7344, 0.9954, 0.6029], ["O", 0.5835, 0.036, 0.7908], ["O", 0.5926, 0.1273, 0.6935], ["O", 0.3605, 0.1207, 0.6743], ["O", 0.5266, 0.4526, 0.5479], ["O", 0.3077, 0.4376, 0.4809], ["O", 0.2958, 0.3837, 0.6002], ["O", 0.4876, 0.8344, 0.7032], ["Ti", 0.7343, 0.4157, 0.4425], ["Hf", 0.1129, 0.2793, 0.4516], ["Ti", 0.1813, 0.0847, 0.7023], ["O", 0.0382, 0.4838, 0.7779], ["O", 0.4233, 0.0926, 0.8321], ["O", 0.7719, 0.0484, 0.6784], ["O", 0.0928, 0.7259, 0.8027], ["O", 0.257, 0.638, 0.4122], ["O", 0.0832, 0.3681, 0.3889], ["O", 0.5381, 0.2455, 0.4759], ["O", 0.9189, 0.6156, 0.8842], ["O", 0.7885, 0.7548, 0.3435], ["O", 0.7879, 0.6467, 0.5377], ["O", 0.8086, 0.5577, 0.7739], ["Ti", 0.838, 0.9267, 0.7003], ["O", 0.5245, 0.3021, 0.7554], ["Ti", 0.1835, 0.6424, 0.7522], ["O", 0.6544, 0.3547, 0.855], ["O", 0.0692, 0.1738, 0.5226], ["Ti", 0.8559, 0.751, 0.5954], ["O", 0.3001, 0.8394, 0.3311], ["Ti", 0.4056, 0.7535, 0.634], ["O", 0.4253, 0.0361, 0.5409], ["O", 0.6822, 0.6206, 0.6284], ["O", 0.7895, 0.9914, 0.5367], ["Hf", 0.1935, 0.9139, 0.3031], ["O", 0.9308, 0.5287, 0.4447], ["O", 0.1623, 0.0817, 0.6264], ["O", 0.4943, 0.4067, 0.6723], ["O", 0.1478, 0.5612, 0.8747], ["Ti", 0.7206, 0.8002, 0.8261], ["Ti", 0.6455, 0.6273, 0.5008], ["O", 0.7301, 0.4158, 0.6853], ["O", 0.249, 0.8976, 0.6023], ["O", 0.9065, 0.2133, 0.4616], ["O", 0.2814, 0.0134, 0.4505], ["O", 0.2195, 0.0751, 0.3424], ["Ti", 0.9929, 0.5304, 0.513], ["Ti", 0.4658, 0.7013, 0.7591], ["O", 0.5963, 0.4876, 0.452], ["Ti", 0.5869, 0.2218, 0.8064], ["O", 0.0647, 0.8411, 0.3875], ["Ti", 0.3344, 0.0856, 0.6002], ["O", 0.8089, 0.8855, 0.6268], ["Ti", 0.9302, 0.3103, 0.6212], ["O", 0.7634, 0.1873, 0.5925], ["O", 0.9592, 0.4139, 0.6793], ["O", 0.5232, 0.6687, 0.527], ["O", 0.2628, 0.8471, 0.8844], ["O", 0.7702, 0.7996, 0.4632], ["O", 0.8549, 0.762, 0.7048], ["O", 0.5292, 0.7278, 0.8233], ["O", 0.544, 0.8021, 0.3349], ["O", 0.1114, 0.4848, 0.486], ["O", 0.7837, 0.3945, 0.5157], ["Hf", 0.6354, 0.2157, 0.544], ["O", 0.2949, 0.5643, 0.7477], ["Ti", 0.624, 0.0031, 0.7265], ["O", 0.2613, 0.2302, 0.4318], ["Ti", 0.9455, 0.6923, 0.3522], ["Ti", 0.918, 0.9779, 0.5004], ["Ti", 0.7487, 0.1378, 0.4319], ["O", 0.0215, 0.2263, 0.6203], ["O", 0.5479, 0.5831, 0.7428], ["O", 0.2791, 0.9871, 0.2373], ["Ti", 0.9883, 0.7796, 0.761], ["O", 0.7359, 0.286, 0.4064], ["Ti", 0.2735, 0.8339, 0.5396], ["O", 0.3386, 0.7833, 0.7856], ["Ti", 0.8799, 0.4385, 0.7439], ["Hf", 0.41, 0.3245, 0.4871], ["O", 0.1394, 0.9294, 0.7364], ["Ti", 0.4481, 0.0373, 0.4621], ["Ti", 0.0762, 0.5169, 0.4036], ["O", 0.0153, 0.0506, 0.4344], ["O", 0.3171, 0.7072, 0.5622], ["O", 0.6776, 0.6296, 0.8566], ["O", 0.7567, 0.0054, 0.3938], ["Ti", 0.5524, 0.2557, 0.6786], ["O", 0.7594, 0.925, 0.8741], ["Ti", 0.1639, 0.0374, 0.4086], ["O", 0.0021, 0.7687, 0.2891], ["O", 0.5327, 0.2325, 0.6051], ["O", 0.0148, 0.6407, 0.714], ["O", 0.9661, 0.8966, 0.5463], ["Hf", 0.357, 0.6352, 0.4871], ["O", 0.5365, 0.9396, 0.8858], ["O", 0.2245, 0.6762, 0.6687], ["O", 0.7634, 0.2873, 0.7741], ["Ti", 0.0467, 0.6032, 0.647], ["O", 0.2556, 0.2478, 0.7354], ["O", 0.0243, 0.5846, 0.3504], ["O", 0.0999, 0.712, 0.5199], ["Ti", 0.4158, 0.3852, 0.7547], ["Ti", 0.7643, 0.5395, 0.8471], ["H", 0.8022, 0.7834, 0.3074], ["H", 0.5654, 0.8497, 0.3021], ["H", 0.6908, 0.539, 0.3699], ["H", 0.3567, 0.0416, 0.2164], ["H", 0.4711, 0.4891, 0.8423], ["H", 0.6835, 0.9432, 0.8805], ["H", 0.4929, 0.8912, 0.9179], ["H", 0.0997, 0.4803, 0.8534]]}, "definitions": "The barrier for holes is the channel's valence edge less the insulator's, and that for electrons is the insulator's conduction edge less the channel's. By our own rule, the glass's valence edge passes over one filled level for every 20 anions, which in oxides usually puts it 0.2 to 0.7 eV under the highest, and with nitrogen can put it further. Its conduction edge passes over up to as many empty levels that are spread over fewer than ten atoms.", "run_times": ["r²SCAN and HSE06 on the channel in our DFT code, 2 runs (3 to 12 atoms): 24 to 45 s each on 16 vCPUs (AMD EPYC, Intel Xeon).", "melt, quench and vibrations of the glass with PET-MAD, 6 runs (105 atoms): 1,801 to 2,863 s each on 4 vCPUs (AMD EPYC).", "r²SCAN relaxation of the glass in our DFT code, 6 runs (105 atoms): 238 to 705 s each on 16 vCPUs (AMD EPYC, Intel Xeon).", "levels of the glass in our DFT code, once with HSE06 and twice with dielectric-dependent PBE0, 6 runs (105 atoms): 349 to 1,155 s each on 16 vCPUs (AMD EPYC, Intel Xeon).", "melt and quench of the film with PET-MAD, 16 runs (132 atoms): 1,188 to 2,340 s each on 4 vCPUs (AMD EPYC, Intel Xeon).", "relaxation of the sheet on the film with PET-MAD and D3, 16 runs (168 atoms): 568 to 807 s each on 4 vCPUs (AMD EPYC).", "r²SCAN+rVV10 relaxation of the stack in our DFT code, 16 runs (168 atoms): 85 to 200 s each on 16 vCPUs (AMD EPYC, Intel Xeon)."]}